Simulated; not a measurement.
{"formula": "Sr2Ir3PtGa4", "space_group": "P-4m2", "property": "optical response and colour of a metal", "method": {"name": "r²SCAN", "program": "our DFT code", "known_error": "In our tests on 21 metals, its reflectance near 633 nm missed the measured one by 4 percentage points in the median, but by 19 to 28 in copper, TiN and AuAl₂, and in an earlier test by 38 in VN."}, "notes": ["The spectrum is that of independent particles, without local fields or spin–orbit coupling. The free electrons' damping isn't calculated, but taken as 0.1 eV. The transitions between bands are smeared by 0.1 eV, and their lifetimes, which would smooth peaks and dips, are left out.", "A reflectance is a flat surface's at normal incidence, and the colour is that of its mirror reflection in daylight. They and ε are means over polarisations. The film is free-standing and has that mean ε, and the sunlight is AM1.5G. The sphere is far smaller than the wavelength, and a value for a range is a mean over photon energy.", "The lowest plasmon is taken as the first energy at which ε₁ rises through zero with an ε₂ under 2, or under 5 if that zero is sharp. The strongest peak of energy loss can lie far higher. Over 8 eV ε₁ often grazes zero, so the plasmon can be many eV wide, and another zero could have counted. Its energy hasn't been tested against measurement."], "values": {"unscreened_plasma_energy_of_free_electrons_eV": 3.85, "least_unscreened_plasma_energy_over_polarisations_eV": 3.06, "polarisation_of_plasmon_and_onset": "across c", "lowest_plasmon_eV": 13.48, "interband_onset_eV": null, "reflectance_percent": {"450 nm": 53, "550 nm": 59, "633 nm": 59, "650 nm": 59}, "permittivity_at_633_nm": {"ε1": -4.1, "ε2": 21}, "interband_ε2": {"0.5 eV": 49, "0.75 eV": 41, "1 eV": 41, "1.25 eV": 33, "1.5 eV": 25, "2 eV": 21, "3 eV": 11, "5 eV": 5.0}, "plasmonic_quality_−ε1/ε2_at_633_nm": 0.19, "colour_CIELAB": {"L*": 81, "a*": -1, "b*": 4, "C*": 4}, "sunlight_absorbed_by_an_opaque_piece_percent": 39, "daylight_through_a_10_nm_film_percent": 24, "width_of_hyperbolic_range_eV": 0.0, "absorption_of_a_small_sphere_in_water_um2_per_um3": {"400 to 700 nm": 18, "700 to 1350 nm": 4.9}, "mean_interband_ε2_from_800_to_2500_nm": 37}, "structure": {"cell": {"a": 4.293, "c": 10.347}, "sites": [["Sr", "2g", 0, 0.5, 0.2472], ["Ir", "1a", 0, 0, 0], ["Ir", "2g", 0, 0.5, 0.6279], ["Pt", "1b", 0.5, 0.5, 0], ["Ga", "1c", 0.5, 0.5, 0.5], ["Ga", "1d", 0, 0, 0.5], ["Ga", "2g", 0, 0.5, 0.8717]], "relaxed_in": "r²SCAN", "starting_structure": "a calculated one from the Alexandria database"}, "ground_state": {"method": "r²SCAN", "program": "our DFT code", "energy_above_hull_meV_per_atom": 33, "magnetic_order": "none"}, "repeats": [{"of": "a metal's optical spectrum", "report": ["Where the record gives no value, any figure that this repeat has for it isn't a value either.", "Optical spectrum by independent particles, in VASP with r²SCAN, on the structure that r²SCAN relaxed in our DFT code, without local fields or spin–orbit coupling. It takes from our DFT code what the highest bands add to ε₁. The free electrons' damping isn't calculated, but taken as 0.1 eV. VASP smears the transitions by 0.25 eV, against 0.1 in our DFT code, so more of the lowest ones' absorption can show at 0.5 eV.", "The free electrons' plasma energy is 3.60 eV (3.9 across c and 3.0 along c). The plasmon is given for light polarised across c, where the crystal conducts best. That polarisation's ε₁ first rises through zero at 1.27 eV, but with an ε₂ of 28 that is too damped to count as a plasmon. The lowest zero that is sharp, or has little loss, is the plasmon at 13.54 eV.", "The transitions between bands give a mean ε₂ of 53 at 0.5 eV, 39 at 1 eV, 20 at 2 eV, 11 at 3 eV and 4.7 at 5 eV. For light polarised across c, their ε₂ is already over 1 at 0.3 eV, the lowest energy that is looked at, so no onset is given. A clear window, in which it stays under 1 just above the plasmon, is looked for only where the plasmon lies under 5 eV.", "At 633 nm (1.96 eV) the mean ε is −3.9 + 21i, so that −ε₁/ε₂ is 0.18, and a flat surface reflects 59%, as a mean over polarisations. By axis it reflects 58% across c and 60% along c, a contrast of 2 points.", "It reflects 53% at 450 nm, 58% at 550 nm and 59% at 650 nm. In daylight that is a lightness L* of 80, with a* = 0 (red is positive and green negative) and b* = 4 (yellow is positive and blue negative), for a chroma of 4.", "An opaque piece absorbs 40% of sunlight (AM1.5G), and a free film 10 nm thick, with its ε averaged over directions, would pass 24% of daylight.", "A sphere of it in water, far smaller than the wavelength, has a cross-section for absorption, in μm² for each μm³, of 18 from 400 to 700 nm and 4.9 from 700 to 1350 nm, as means over photon energy. It has no strong, clear peak between 0.5 and 5 eV, but rises to 82 by 5 eV. The sphere's plasmon needs ε₁ near −3.5 and a small ε₂.", "From 800 to 2500 nm the transitions between bands give a mean ε₂ of 38. Within that range their ε₂ is 53 at 0.5 eV, 44 at 0.75 eV, 39 at 1 eV, 32 at 1.25 eV and 27 at 1.5 eV.", "From 4.46 eV to 5.41 eV, ε₁ is negative for one polarisation and positive for another, and that is the widest of several such stretches. But to count as hyperbolic it has to be larger in size than ε₂ in both, and no such range is 0.05 eV wide. Within that stretch it comes nearest at 4.78 eV, where ε is −1.4 + 4.6i across c and 1.2 + 5.2i along c.", "These values are from the mean of the spectra on several k-meshes, whose plasma energies are 3.5, 3.6 and 3.6 eV."]}], "notes_on_the_results": {"notes": ["The free electrons' plasma energy is 3.85 eV (4.2 across c and 3.1 along c). The plasmon is given for light polarised across c, where the crystal conducts best. That polarisation's ε₁ first rises through zero at 1.58 eV, but with an ε₂ of 24 that is too damped to count as a plasmon. The lowest zero that is sharp, or has little loss, is the plasmon at 13.48 eV.", "For light polarised across c, the ε₂ of the transitions between bands is already over 1 at 0.3 eV, the lowest energy that is looked at, so no onset is given. A clear window, in which it stays under 1 just above the plasmon, is looked for only where the plasmon lies under 5 eV.", "The absorption of a small sphere of it in water has no strong, clear peak between 0.5 and 5 eV, but rises to 81 μm² per μm³ by 5 eV. The sphere's plasmon needs ε₁ near −3.5 and a small ε₂.", "From 0.34 eV to 0.98 eV, ε₁ is negative for one polarisation and positive for another, and that is the widest of several such stretches. But to count as hyperbolic it has to be larger in size than ε₂ in both, and no such range is 0.05 eV wide. Within that stretch it comes nearest at 0.65 eV, where ε is −20 + 43i across c and 14 + 61i along c."]}, "run_times": {"this_property": ["Our DFT code, r²SCAN single point with independent-particle optics (10 atoms, 294 k-points, 147-point k-mesh for the optics, 160 bands, k·p interpolation between the k-points): 1.9 min on 4 vCPUs (AMD EPYC)."]}}